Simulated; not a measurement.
{"formula": "BaMn2Sb2", "space_group": "I4/mmm", "property": "relaxed structure and ground state", "method": {"name": "LAK", "program": "VASP 6.6.1", "in_general": "The crystal is relaxed with density functional theory in VASP, a plane-wave PAW code, using LAK, a meta-GGA functional, with spin. DFT starts from a learned potential's guess (PET-MAD or PET-OMat) where that lies near the starting structure, and from the starting structure too where the guess goes far. A few collinear magnetic orders are tried wherever a moment survives, and the relaxation keeps the starting symmetry unless such an order lowers it. All this is at 0 K, for perfectly ordered crystals, without zero-point energy, spin–orbit coupling, a Hubbard U or long-range dispersion forces. VASP gives the energies, forces and stresses, and our own optimiser moves the atoms and the cell, with the stress corrected for the finite cutoff."}, "values": {"volume_Å3_per_atom": 29.93, "density_g_per_cm3": 5.45, "formation_energy_eV_per_atom": -0.659, "band_gap_eV": 0.62, "least_direct_gap_eV": 0.85, "magnetic_order": "antiferromagnetic", "net_spin_moment_μB_per_formula_unit": 0.0, "largest_atomic_spin_moment_μB": 4.27}, "structure": {"cell": {"a": 4.497, "c": 14.8}, "sites": [["Ba", "2a", 0, 0, 0], ["Mn", "4d", 0, 0.5, 0.25], ["Sb", "4e", 0, 0, 0.3637]], "relaxed_in": "LAK", "starting_structure": "a calculated one from the Materials Project", "before_relaxation": {"space_group": "I4/mmm", "cell": {"a": 4.53, "c": 12.944}, "sites": [["Ba", "2a", 0, 0, 0], ["Mn", "4d", 0, 0.5, 0.25], ["Sb", "4e", 0, 0, 0.3638]]}}, "notes_on_the_results": {"notes": ["Relaxed BaMn₂Sb₂: space group I4/mmm, 5 atoms in the primitive cell, 29.93 Å³ per atom, 5.45 g/cm³", "Neighbours: Ba has 8 Sb at 3.77 Å. Mn has 4 Sb at 2.81 Å and 4 Mn at 3.18 Å. Sb has 4 Mn at 2.81 Å and 4 Ba at 3.77 Å.", "Formation energy: −0.659 eV per atom, from bcc Ba (space group Im-3m), antiferromagnetic δ-Mn (space group Im-3m, not its usual form) and rhombohedral Sb (space group R-3m).", "Magnetism: antiferromagnetic, with no net moment. Spins are opposed in all of the Mn–Mn pairs at 3.18 Å and in none at 4.50 Å. The spins form alternating (101) layers, 2.2 Å apart. The moments within atomic spheres, whose radii are about 0.4 of each atom's shortest bond and so grow with it, are Mn ±4.27 μB.", "This is the lowest state found from 12 collinear starts. On the structure relaxed from parallel spins, rougher runs with fewer k-points give the states these energies in meV per Mn, by the share of Mn–Mn pairs that are opposed: this order (all at 3.22 Å and all at 7.40 Å), −224; all at 3.22 Å and none at 7.40 Å, −215; half at 3.22 Å and all at 7.40 Å, −192; half at 3.22 Å and none at 7.40 Å, −182; parallel, 0. With each relaxed and with the full k-points, this state lies 236 meV per Mn below parallel spins. The list leaves out further states, from −153 up. In the list, the states at −182 and 0 are metals.", "Band gap (LAK): 0.62 eV, indirect, from a point near k = (0.03, 0.03, 0) to a point near k = (0, 0, 0.67). At their nearest, the two edges' k-points lie 0.29 Å⁻¹ apart. The least direct gap is 0.85 eV, at Γ. Here k is in the reciprocal axes of the conventional cell."]}, "run_times": {"this_calculation": ["VASP, LAK single point, 15 runs (spin-polarised): from 1.7 min (5 atoms, 32 k-points, light settings) to 21 min (10 atoms, 100 k-points, light settings) on 4 vCPUs, summing to 2.3 h.", "VASP, LAK single point, 4 runs (10 atoms, spin-polarised, light settings): from 6.0 min to 13 min (both of those: 128 k-points) on 16 vCPUs, summing to 36 min.", "The learned potential PET-OMat, finite-difference Hessian to precondition DFT's relaxation, 3 runs (5 atoms): 10 to 11 s each on 4 vCPUs (AMD EPYC), summing to 31 s.", "VASP, LAK relaxation, 3 runs (5 atoms, spin-polarised): from 4.9 min (75 k-points, 4 steps) to 15 min (147 k-points, 8 steps) on 16 vCPUs, summing to 29 min.", "VASP, LAK single point with band energies (5 atoms, 147 k-points, bands at 123 k-points, spin-polarised): 7.0 min on 16 vCPUs (Intel Xeon).", "Together these used 28 vCPU-hours."]}}